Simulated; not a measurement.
{"formula": "BaCaN4", "space_group": "C2", "property": "dielectric response", "method": {"name": "PBEsol perturbation theory, at 0 K", "program": "dft", "known_error": "In our tests of PBEsol on magnetic insulators, nearly all with a U, the electronic permittivity was typically 17% above the measured one (17 crystals, whose mean errors ran from 5 to 40%), and the static one typically 15% off, mostly too high, and at worst by about 43% (19, many measured at room temperature)."}, "notes": ["HSE06, or a U, can also open a gap in a crystal that is really a metal, and an insulator's response then doesn't apply to it."], "caution": "Some of these results are doubtful; see the notes after them.", "values": {"static_permittivity": null, "electronic_permittivity": null, "ionic_permittivity": null, "refractive_index": null, "principal_refractive_indices": null, "birefringence": null, "reflectance_below_the_gap": null, "electronic_polarisability_Å3_per_formula_unit": null, "static_permittivity_tensor": null, "electronic_permittivity_tensor": null, "born_charges_e": null, "infrared_active_frequencies_cm-1": null, "permittivity_that_each_adds": null, "other_optical_frequencies_cm-1": null, "highest_polar_longitudinal_frequency_cm-1": null}, "structure": {"cell": {"a": 6.598, "b": 4.261, "c": 6.93, "beta": 105.33}, "sites": [["Ba", "2a", 0, 0, 0], ["Ca", "2b", 0, 0.5881, 0.5], ["N", "4c", 0.199, 0.1686, 0.6714], ["N", "4c", 0.2057, 0.445, 0.2321]], "relaxed_in": "r²SCAN", "starting_structure": "a calculated one from the Open Quantum Materials Database"}, "ground_state": {"method": "r²SCAN", "program": "dft", "energy_above_hull_meV_per_atom": 48, "magnetic_order": "antiferromagnetic"}, "notes_on_the_results": {"notes": ["No permittivity is given. In r²SCAN the gap is under 0.3 eV, so the crystal was relaxed again in PBEsol. These results are for that crystal, and the structure that is given is the one from which it began. The new cell is 4.0% smaller. In PBEsol the crystal has no gap, so it screens a steady field completely.", "The crystal has no gap in r²SCAN, and a separate run found one of 0.21 eV in HSE06.", "The remaining notes are on the crystal's structure and ground state.", "Only some starts reach its moments, and DFT often gives such a metal moments that the real one lacks, so this one's may not be real."]}, "run_times": {"this_property": ["PBEsol single point, 2 runs: 23 s (12 atoms, 72 k-points, spin-polarised) and 35 s (6 atoms, 1,014 k-points) on 4 vCPUs (Intel Xeon).", "PBEsol single point, 3 runs (12 atoms, 540 k-points): from 14 s to 28 s (spin-polarised) on 16 vCPUs (Intel Xeon), summing to 63 s.", "PBEsol relaxation, 2 runs (12 atoms): 14 s (225 k-points, 6 steps) and 31 s (540 k-points, 5 steps) on 16 vCPUs (Intel Xeon).", "PBEsol single point with band energies (6 atoms, 500 k-points, bands at 649 k-points): 8 s on 16 vCPUs (Intel Xeon).", "Together these used 35 vCPU-minutes."]}}